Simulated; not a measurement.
{"formula": "Sc6InBi", "space_group": "P4/mmm", "property": "electric field gradients and quadrupole couplings", "method": {"name": "r²SCAN", "program": "dft", "known_error": "In our tests on 74 crystals, none a known magnet or with a U, 83 quadrupole couplings lay typically 10% from the measured ones, but small ones can be far off, and in four salts with nearly degenerate d orbitals Fe's Mössbauer splittings were mostly 1.6 to 3 times too large."}, "notes": ["The gradients are for atoms at rest. Vzz is the tensor's principal value of largest size. A coupling is the size of eQVzz/h, for the isotope's tabulated quadrupole moment Q (Stone, IAEA, INDC(NDS)-0833, 2021, and for Bi arXiv:2503.19488). A site's number counts its element's sites in the structure's order. The gradients are calculated with harder PAW data than usual, which can change the gradients at elements other than Bi by about a tenth.", "Spin–orbit coupling is left out, which can move the gradients at and beside In and Bi. In our tests it moved some heavy elements' by next to nothing, and Bi's in Bi₂Se₃ by over half.", "The gradients are those of the magnetic state, whose order, uneven filling of the orbitals or slight distortion can give a site a gradient or an asymmetry that the structure's symmetry forbids. Where it makes a site's atoms differ, the largest is given. An NQR line leaves out the hyperfine field of that order, which would split it.", "The remaining notes are on the crystal's structure and ground state.", "r²SCAN can give a metal moments that are too large, or that the real one lacks, and can choose the wrong order."], "caution": "Some of these results are doubtful; see the notes after them.", "values": {"sites": {"Sc1": {"Vzz_1e21_V_per_m2": -1.74, "asymmetry": 0.0, "isotope": "45Sc", "quadrupole_coupling_size_MHz": 9.25, "highest_NQR_line_MHz": 1.98}, "Sc2": {"Vzz_1e21_V_per_m2": -5.39, "asymmetry": 0.0, "isotope": "45Sc", "quadrupole_coupling_size_MHz": 28.7, "highest_NQR_line_MHz": 6.14}, "Sc3": {"Vzz_1e21_V_per_m2": -3.4, "asymmetry": 0.04, "isotope": "45Sc", "quadrupole_coupling_size_MHz": 18.1, "highest_NQR_line_MHz": 3.87}, "In": {"Vzz_1e21_V_per_m2": -0.3, "asymmetry": 0.0, "isotope": "115In", "quadrupole_coupling_size_MHz": 5.67, "highest_NQR_line_MHz": 0.944}, "Bi": {"Vzz_1e21_V_per_m2": -1.44, "asymmetry": 0.0, "Vzz_axis": "along c", "isotope": "209Bi", "quadrupole_coupling_size_MHz": 14.7, "highest_NQR_line_MHz": 2.44}}}, "structure": {"cell": {"a": 4.556, "c": 9.103}, "sites": [["Sc", "1a", 0, 0, 0], ["Sc", "1b", 0, 0, 0.5], ["Sc", "4i", 0, 0.5, 0.2431], ["In", "1c", 0.5, 0.5, 0], ["Bi", "1d", 0.5, 0.5, 0.5]], "relaxed_in": "r²SCAN", "starting_structure": "a calculated one from the Alexandria database"}, "ground_state": {"method": "r²SCAN", "program": "dft", "energy_above_hull_meV_per_atom": 49, "magnetic_order": "ferromagnetic"}, "notes_on_the_results": {"notes": ["By Löwdin's projections, Bi's p orbital along the axis of Vzz holds 1.34 electrons, and the two across it 1.35 each on average. These counts move charge from anions to cations, so they compare only between sites with like neighbours, and to about 0.03 electron. In our tests an imbalance of under 0.2 electron followed the gradient poorly.", "At Sc1, Sc2, Sc3 and In, a coarser mesh of k-points may change the gradient by up to a quarter, or by 0.04 × 10²¹ V/m² where it is small."]}, "run_times": {"this_property": ["r²SCAN single point with electric field gradients, 2 runs (8 atoms, spin-polarised, 800 eV cutoff): 68 s (980 k-points) and 1.8 min (2,028 k-points) on 16 vCPUs (AMD EPYC).", "r²SCAN single point (8 atoms, 512 k-points, spin-polarised): 74 s on 4 vCPUs (AMD EPYC).", "Together these used 51 vCPU-minutes."]}}